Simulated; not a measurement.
{"formula": "TiNF", "space_group": "Pmmn", "property": "band gap under pressure", "method": {"name": "r²SCAN+rVV10, from cells of slightly less and more volume with the shape and atoms relaxed, at 0 K", "program": "dft", "known_error": "In our tests of r²SCAN on nine mostly stiff crystals without moments, the gap's dE/d ln V was on average 1.0 eV from the measured one and its dE/dP 7 meV per GPa, though a soft crystal's error per GPa can be many times that."}, "notes": ["Its molecules, chains or layers are only weakly bound to one another, so the modulus, and any slope per GPa, is rough."], "caution": "Some of these results are doubtful; see the notes after them.", "structure": {"origin_choice": 2, "cell": {"a": 3.049, "b": 3.927, "c": 5.692}, "sites": [["Ti", "2a", 0.25, 0.25, 0.1435], ["N", "2b", 0.25, 0.75, 0.082], ["F", "2b", 0.25, 0.75, 0.6233]], "relaxed_in": "r²SCAN+rVV10", "starting_structure": "a calculated one from the Alexandria database"}, "values": {"gap_slope_with_pressure_meV_per_GPa": -5.6, "gap_slope_with_log_volume_eV": 0.29, "least_direct_gap_slope_with_log_volume_eV": 0.26, "hydrostatic_bulk_modulus_GPa": 52.9}, "ground_state": {"method": "r²SCAN+rVV10", "program": "dft", "energy_above_hull_meV_per_atom": 60, "band_gap_eV": 0.93, "magnetic_order": "none"}, "notes_on_the_results": {"notes": ["With 2% less and more volume (steps of 0.02 in ln V), and the shape and atoms relaxed, the pressure changes by +1.21 and −0.90 GPa, which is a bulk modulus of 52.9 GPa. Each 1% of volume changes a by 0.05%, b by 0.09% and c by 0.86%.", "The r²SCAN+rVV10 gap changes by −7 meV when squeezed and by +5 meV when stretched, so dE/d ln V is 0.29 eV and dE/dP is −5.6 meV per GPa.", "The least direct gap changes by −6 meV when squeezed and by +4 meV when stretched, so its dE/d ln V is 0.26 eV and its dE/dP is −4.9 meV per GPa.", "A slope of under 1 eV in the volume is within the method's error, so even its sign is unsure.", "The remaining notes are on the crystal's structure and ground state.", "Another structure of this formula, one built by analogy with a form of ZrNF, in space group P4/nmm, lies 22 meV per atom below the crystal.", "At its size, the gap in r²SCAN+rVV10 is typically 20 to 40% too narrow, by our tests, and can be under half the real one."]}, "run_times": {"this_property": ["r²SCAN+rVV10 relaxation in a fixed cell, 6 runs (6 atoms, 540 k-points): from 7 s (1 step) to 9 s (4 steps) on 16 vCPUs (Intel Xeon), summing to 46 s.", "r²SCAN+rVV10 single point with band energies, 3 runs (6 atoms, bands at 88 k-points): from 7 s to 8 s (both of those: 320 k-points) on 4 vCPUs (Intel Xeon), summing to 23 s.", "Together these used 14 vCPU-minutes."]}}